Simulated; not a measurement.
{"formula": "WFeRu2", "space_group": "P4/mmm", "property": "magnetic ground state among collinear orders", "method": {"name": "r²SCAN", "program": "dft", "known_error": "On metals of V to Ni other than oxides and halides in our tests, it told rightly whether a magnet has a net moment or is an antiferromagnet in 82 of 96, made strong magnets' net moments 14% too large on average, and gave moments to 13 of 22 that have no magnetic order. Its competing phases and elements may have used any of our builds. Put on one zero, their energies agreed within 0.13 meV per atom in nine of ten, but about one magnetic run in fifty ended in another state."}, "notes": ["The moments are spins alone, and a site's is that within a sphere whose radius is about 0.4 of its atom's shortest bond.", "The values with spin–orbit coupling rest on a further run, with no atom moved and the spins started along c. All the others leave it out.", "r²SCAN puts the magnetic metals Cr, Fe and Co too low in energy beside many of their compounds, so one that has been made can seem unstable, most of all where that element is among its competing phases.", "Plain r²SCAN's moments in the antiferromagnetic metals that we tested were about right where the measured ones are large, but 1 to 2 μB too high where those are about 2 μB or less. Plain r²SCAN also gives moments, small or large, to many metals that have no magnetic order."], "caution": "Some of these results are doubtful; see the notes after them.", "structure": {"cell": {"a": 3.921, "c": 3.563}, "sites": [["W", "1a", 0, 0, 0], ["Fe", "1c", 0.5, 0.5, 0], ["Ru", "2e", 0, 0.5, 0.5]], "relaxed_in": "r²SCAN", "starting_structure": "a calculated one from the Alexandria database"}, "values": {"magnetic_order": "antiferromagnetic", "kind_of_order_is_decided_in_this_method": true, "net_moment_μB_per_formula_unit": 0.0, "site_moments_μB": {"Fe": [2.67, -2.67]}, "with_spin_orbit": {"sizes_of_spin_moments_μB": {"Fe": 2.66}}, "without_it_on_the_same_k_points": {"sizes_of_spin_moments_μB": {"Fe": 2.66}}, "list_of_orders": [{"order": "parallel spins", "energy_meV_per_magnetic_atom": 0}, {"order": "spins opposed in none of the Fe–Fe pairs at 3.69 Å and half at 3.84 Å", "energy_meV_per_magnetic_atom": 3.7}, {"order": "spins opposed in none of the Fe–Fe pairs at 3.69 Å and 3/4 at 3.84 Å", "energy_meV_per_magnetic_atom": 17.1}, {"order": "the ground state's order (spins opposed in none of the Fe–Fe pairs at 3.69 Å and all at 3.84 Å)", "energy_meV_per_magnetic_atom": 17.2}, {"order": "spins opposed in all of the Fe–Fe pairs at 3.69 Å and all at 3.84 Å", "energy_meV_per_magnetic_atom": 75}]}, "ground_state": {"method": "r²SCAN", "program": "dft", "energy_above_hull_meV_per_atom": 104}, "notes_on_the_results": {"notes": ["By their coarse meshes of k-points, the list's energies can be several meV off.", "Spins are parallel out to 3.56 Å, and opposed in all of the Fe–Fe pairs at 3.92 Å and in all at 5.30 Å. The spins form alternating (110) layers, 2.8 Å apart.", "This is the lowest state found from 12 collinear starts. The list's distances and energies, per Fe, are from rougher runs with fewer k-points, on the structure relaxed from parallel spins. With the two compared states relaxed and with the full k-points, this state lies 14.1 meV per Fe below parallel spins. The list leaves out further states, from +84 up.", "This order ends lower than in the list, after a relaxation that strains the crystal by up to 3.5%."]}}